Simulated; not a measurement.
{"formula": "Ag13Sb2", "space_group": "P-1", "property": "electric field gradients and quadrupole couplings", "method": {"name": "r²SCAN", "program": "dft", "known_error": "In our tests on 74 crystals, 83 quadrupole couplings of various elements lay typically 10% from the measured ones, and within 25% four times in five, though small ones can be far off."}, "notes": ["The gradients are for atoms at rest. Vzz is the tensor's principal value of largest size. A coupling is the size of eQVzz/h, for the isotope's tabulated quadrupole moment Q (Stone, IAEA, INDC(NDS)-0833, 2021). A site's number counts its element's sites in the structure's order.", "Spin–orbit coupling is left out, which can move the gradients at and beside Sb. In our tests it moved some heavy elements' by next to nothing, and Bi's in Bi₂Se₃ by over half."], "caution": "Some of these results are doubtful; see the notes after them.", "values": {"sites": {"Ag1": {"Vzz_1e21_V_per_m2": -2.13, "asymmetry": 0.55}, "Ag2": {"Vzz_1e21_V_per_m2": 0.86, "asymmetry": 0.04}, "Ag3": {"Vzz_1e21_V_per_m2": -1.05, "asymmetry": 0.58}, "Ag4": {"Vzz_1e21_V_per_m2": -1.8, "asymmetry": 0.88}, "Ag5": {"Vzz_1e21_V_per_m2": -0.68, "asymmetry": 0.55}, "Ag6": {"Vzz_1e21_V_per_m2": 0.72, "asymmetry": 0.21}, "Ag7": {"Vzz_1e21_V_per_m2": -1.28, "asymmetry": 0.19}, "Sb": {"Vzz_1e21_V_per_m2": 4.59, "asymmetry": 0.67, "Vzz_axis": "towards a neighbouring Ag", "isotope": "121Sb", "quadrupole_coupling_size_MHz": 60.2, "highest_NQR_line_MHz": 16.8}}}, "structure": {"cell": {"a": 5.054, "b": 7.297, "c": 7.937, "alpha": 71.88, "beta": 83.63, "gamma": 90.99}, "sites": [["Ag", "1a", 0, 0, 0], ["Ag", "2i", 0.0708, 0.1366, 0.6003], ["Ag", "2i", 0.1975, 0.3923, 0.7905], ["Ag", "2i", 0.2706, 0.5381, 0.4028], ["Ag", "2i", 0.3417, 0.6723, 0.006], ["Ag", "2i", 0.4035, 0.7993, 0.595], ["Ag", "2i", 0.4641, 0.9279, 0.2026], ["Sb", "2i", 0.1289, 0.2659, 0.201]], "relaxed_in": "r²SCAN", "starting_structure": "a calculated one from the Alexandria database"}, "ground_state": {"method": "r²SCAN", "program": "dft", "energy_above_hull_meV_per_atom": 34, "magnetic_order": "none"}, "notes_on_the_results": {"notes": ["At Sb, a coarser mesh of k-points changes the gradient by 8%.", "By Löwdin's projections, Sb's p orbital along the axis of Vzz holds 1.29 electrons, and the two across it 1.33 each on average. These counts move charge from anions to cations, so they compare only between sites with like neighbours, and to about 0.03 electron. In our tests an imbalance of under 0.2 electron followed the gradient poorly.", "At Ag1, Ag2, Ag3, Ag4, Ag5, Ag6 and Ag7, a coarser mesh of k-points may change the gradient by up to a quarter, or by 0.04 × 10²¹ V/m² where it is small.", "Where the asymmetry is near 1, Vzz's sign and axis say little."]}, "run_times": {"this_property": ["r²SCAN single point with electric field gradients, 2 runs (15 atoms): 56 s (350 k-points) and 2.4 min (756 k-points) on 16 vCPUs (Intel Xeon).", "r²SCAN single point (15 atoms, 350 k-points): 2.3 min on 16 vCPUs (Intel Xeon).", "Together these used 90 vCPU-minutes."]}}